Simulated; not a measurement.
{"formula": "Re", "space_group": "P6_3/mmc", "property": "phonon-limited electrical resistivity", "method": {"name": "Harmonic phonons and their coupling to the electrons by linear response in PBEsol, with spin–orbit coupling, and then the Boltzmann equation, whose result our own script scales to the converged plasma energy", "program": "dft", "known_error": "In our tests on 16 heavy metals it gave 0.6 to 1.3 times the measured resistivities, and typically 0.85 times."}, "notes": ["The mesh of phonons stands for a supercell 13 Å wide. The electrons' smearing of 0.4 eV, with which the phonons were calculated, can hide a weak charge-density wave.", "The resistivity that is given without an axis is the inverse of the conductivity's mean over directions, the mean free path is a mean too, and the plasma energy a root mean square.", "In our tests on 19 superconductors, which were without spin–orbit coupling, λ in PBEsol missed the value inferred from experiment by a factor of 1.4 on average.", "It's in PBEsol since the DFT code's linear response in r²SCAN doesn't take spin–orbit coupling."], "caution": "Some of these results are doubtful; see the notes after them.", "structure": {"cell": {"a": 2.758, "c": 4.462}, "sites": [["Re", "2c", "1/3", "2/3", 0.25]], "relaxed_in": "r²SCAN", "starting_structure": "a measured one from the Crystallography Open Database"}, "values": {"resistivity_300K_microohm_cm": 14, "resistivity_by_axis_300K_microohm_cm": {"a": 15, "c": 13}, "resistivity_rise_300K_percent_per_K": 0.36, "resistivity_77K_microohm_cm": 2.2, "resistivity_of_8nm_wire_along_best_of_three_axes_300K_microohm_cm": 21, "current_weighted_mean_free_path_300K_nm": 6.0, "drude_lifetime_300K_fs": 8.3, "electronic_thermal_conductivity_by_wiedemann_franz_300K_W_per_m_K": 51, "plasma_energy_eV": 6.4, "root_mean_square_fermi_speed_1e6_m_per_s": 0.59, "states_of_both_spins_at_fermi_level_per_eV_per_atom": 0.65, "electron_phonon_coupling_lambda": 0.52, "transport_electron_phonon_coupling": 0.5, "phonon_energy_below_which_half_of_the_transport_coupling_lies_meV": 16}, "measured": ["The measured resistivity is 19.3 μΩ cm, at 293 K (quoted by Wikipedia).", "A measured resistivity includes scattering by defects, and in a magnet by spins.", "Measured: electron–phonon coupling constant 0.46 (by McMillan's formula).", "Measured: electron–phonon coupling constant 0.46 (by McMillan's formula, McMillan formula from Tc and Debye temperature).", "Measured: resistivity 18.9 μΩ cm (hcp, 295 K).", "Measured: resistivity 17.5 μΩ cm (single crystal, in the basal plane, 275 K).", "Measured: resistivity 17.63 μΩ cm (hcp, single crystal, along c, 300 K).", "Measured: resistivity 19.3 μΩ cm (hcp, 293 K)."], "ground_state": {"method": "r²SCAN", "program": "dft", "energy_above_hull_meV_per_atom": 0, "magnetic_order": "none"}, "notes_on_the_results": {"notes": ["The values aren't for the structure given, but for the one to which it relaxes again in PBEsol without spin–orbit coupling, where its volume is 1.0% smaller.", "In μΩ cm, the resistivity is 1207 times the transport coupling, λ_tr, over the square of the plasma energy in eV, times 0.96 for how fully 300 K excites the phonons, and times 1.00 for the rest: the current favours the states that scatter least, and the bands change within kT of the Fermi level. The rise with temperature and the value at 77 K are by Ziman's formula, which at 77 K lay 10 to 80% above the full Boltzmann equation in our tests.", "The wire is a square one along c, the best of three directions at right angles, whose walls scatter every electron diffusely.", "The mean free path isn't scaled to the converged plasma energy, and its convergence with the mesh for the Fermi surface wasn't checked. With an eighth of the points on the mesh for the Fermi surface, the resistivity comes out 3% higher, and changes by up to 3% along single directions, and the wire's differs by 18%. The full mesh's density of states is within 3% of the converged one. The phonons' own mesh wasn't refined. The phonons were calculated directly at none of the wavevectors that would double the primitive cell, so an instability there could be missed.", "The remaining notes are on the crystal's structure and ground state.", "Learned potentials relaxed some other structures of this formula and put them higher, and DFT didn't calculate them, so one may still be lower."]}, "run_times": {"this_property": ["PBEsol single point (2 atoms, 320 k-points): 1 s on 4 vCPUs (Intel Xeon).", "PBEsol relaxation, 2 runs (2 atoms): 15 s (3,564 k-points, 5 steps) and 23 s (8,640 k-points, 4 steps) on 4 vCPUs (AMD EPYC).", "PBEsol+SOC DFPT electron–phonon coupling with its ground state, Boltzmann resistivity and Eliashberg equations (2 atoms, 2,025 k-points, 75-point q-mesh, 38,400-point fine k- and q-mesh): 17 min on 60 vCPUs (Intel Xeon).", "Together these used 17 vCPU-hours."]}}